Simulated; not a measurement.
{"material": "amorphous C₆₀H₄₀ at 1.737 g/cm³", "nominal_atomic_percent": {"C": 60.0, "H": 40.0}, "how_its_cells_were_made": "Learned potentials (NEPs) cooled 6 melts of about 140 atoms (starting temperature 4000 K) at 8.8 to 35 K/ps, at the stated density. Of several coolings of each, the amorphous one of lowest energy was annealed by the learned potential PET-MAD. The amorphous ones were 5 from NEP89. VASP, in r²SCAN+rVV10 without spin, then relaxed each glass's atoms at 0 K. Springs hindered gas molecules from forming while it was hot. The density is an input. So fast a quench leaves far more dangling bonds than a real film has, and the composition may really crystallise or unmix.", "remarks": ["Some of these results are doubtful; see the notes after them."], "cell": "Number 4 of 5. One cell's values scatter about the glass's.", "atoms_in_the_cell": {"C": 84, "H": 56}, "structure": {"method": "A learned potential's quench, last relaxed in r²SCAN+rVV10 by our DFT code.", "cubic_cell_side_angstrom": 10.061, "positions_angstrom": {"C": [[8.93, 2.05, 0.17], [2.68, 7.21, 2.26], [6.48, 0.67, 1.41], [1.62, 9.27, 6.88], [1.95, 2.17, 1.02], [8.87, 5.07, 0.05], [2.6, 9.5, 5.98], [2.26, 9.97, 4.64], [4.65, 5.81, 6.81], [4.08, 9.45, 6.23], [7.83, 0.39, 6.09], [1.75, 8.42, 8.08], [2.69, 4.13, 6.72], [3.51, 5.16, 1.2], [4.66, 0.97, 3.03], [3.47, 1.85, 2.92], [6.63, 8.51, 3.29], [6.82, 0.2, 0.16], [7.69, 6.61, 2.42], [5.12, 6.83, 2.2], [9.61, 1.23, 4.72], [3.89, 2.45, 5.84], [6.47, 5.05, 0.71], [3.65, 3.8, 1.53], [5.9, 3.29, 4.74], [3.21, 5.75, 10.02], [0.38, 8.07, 8.49], [7.12, 4.12, 4.72], [4.54, 3.62, 5.35], [8.27, 5.7, 3.25], [6.51, 6.25, 1.57], [2.58, 7.86, 1.02], [2.15, 7.78, 3.42], [0.07, 6.98, 9.23], [0.18, 9.89, 6.89], [0.22, 3.64, 4.9], [9.52, 8.94, 7.83], [2.26, 9.23, 1.03], [3.91, 0.98, 8.2], [3.85, 4.79, 6.0], [4.96, 8.74, 5.47], [2.2, 9.94, 2.21], [2.93, 2.71, 6.81], [9.24, 8.71, 4.87], [9.07, 8.65, 3.33], [4.8, 3.77, 3.79], [0.16, 2.32, 6.88], [1.07, 3.25, 1.66], [5.43, 7.71, 3.34], [2.44, 1.3, 2.17], [7.8, 7.99, 2.89], [8.16, 8.95, 8.0], [4.67, 7.81, 4.45], [7.5, 4.49, 0.04], [1.24, 5.71, 4.37], [8.17, 2.34, 9.13], [2.72, 1.75, 7.93], [1.45, 1.5, 8.64], [4.4, 1.61, 0.55], [5.98, 9.99, 7.82], [4.66, 0.22, 7.27], [1.79, 6.96, 4.52], [9.96, 2.45, 5.52], [9.88, 0.94, 0.35], [0.45, 1.18, 7.56], [5.23, 1.2, 1.65], [7.25, 9.72, 7.27], [1.46, 4.99, 6.79], [9.27, 0.02, 5.62], [1.15, 1.51, 9.97], [2.86, 7.89, 8.64], [5.86, 0.23, 9.23], [2.89, 7.13, 9.9], [2.16, 9.24, 3.49], [7.54, 4.5, 3.5], [5.7, 7.35, 0.93], [3.72, 6.13, 2.3], [7.28, 3.39, 9.17], [0.9, 4.78, 5.37], [3.31, 2.72, 0.54], [3.93, 3.22, 2.77], [4.65, 0.95, 9.43], [6.17, 3.41, 8.18], [8.79, 6.44, 9.46]], "H": [[5.38, 1.18, 3.81], [0.33, 3.22, 7.43], [7.16, 0.52, 2.24], [8.13, 1.64, 8.31], [1.88, 7.37, 5.52], [1.76, 6.03, 6.91], [8.19, 7.09, 0.04], [9.29, 5.18, 1.05], [4.08, 6.73, 6.87], [8.23, 6.37, 8.51], [3.8, 7.2, 4.57], [8.73, 1.45, 4.1], [6.63, 9.45, 3.81], [0.77, 4.79, 7.59], [0.35, 1.0, 4.01], [6.0, 8.9, 5.67], [3.64, 5.63, 3.25], [7.01, 4.07, 2.66], [0.11, 8.2, 5.11], [5.5, 4.64, 0.53], [8.78, 2.71, 1.01], [10.06, 3.68, 3.84], [4.88, 5.5, 7.82], [3.83, 8.15, 8.22], [6.1, 8.36, 0.96], [7.72, 8.31, 8.75], [8.97, 6.06, 4.0], [0.84, 4.03, 0.94], [1.59, 3.69, 2.5], [9.93, 8.15, 2.88], [5.09, 4.79, 3.59], [5.21, 3.65, 8.64], [0.17, 2.81, 2.05], [2.31, 9.76, 0.1], [2.22, 0.99, 4.53], [4.43, 9.97, 3.1], [0.88, 6.38, 9.61], [9.55, 4.44, 9.53], [6.36, 4.19, 7.44], [7.78, 9.81, 10.06], [9.64, 0.08, 9.8], [5.24, 7.07, 10.06], [6.09, 2.23, 4.88], [6.08, 2.46, 7.66], [1.01, 5.42, 3.35], [9.08, 9.66, 2.91], [5.58, 6.04, 6.29], [7.19, 0.31, 5.21], [3.18, 5.15, 9.11], [3.4, 5.38, 5.2], [8.45, 8.11, 5.33], [3.24, 3.12, 9.59], [9.93, 0.63, 1.39], [7.82, 1.46, 6.33], [4.18, 1.47, 5.53], [7.57, 4.49, 5.63]]}}, "density": {"method": "It's an input.", "g_per_cm3": 1.74}, "pressure": {"method": "The static pressure at that density, in r²SCAN+rVV10 by our DFT code.", "known_error": "It was within 1.5 GPa of VASP's in 19 films. It depends on the quench, and isn't a prediction of a deposited film's stress.", "gpa": 4.5}, "thermal_conductivity": {"method": "Calculated by the harmonic theory of Allen and Feldman, in r²SCAN+rVV10 without spin, by our plane-wave PAW DFT code. That relaxed the cell's atoms again at its volume, to 0.003 eV/Å, and found its force constants by perturbation theory, at 500 eV and the k-point (¼, ¼, ¼). They were interpolated to 4×4×4 wavevectors. The long-ranged forces of the Born charges are left out in this cell, where the filled and empty levels at that k-point, which may be a defect's, lie within 0.5 eV, and the levels there are smeared by 0.05 eV. A mode's diffusivity sums its couplings to the others by the heat flux, and we gave that sum's delta function a Gaussian's standard deviation of 2.4 meV, which is four spacings of the lower half of the modes. The modes have Bose–Einstein statistics, and the structure is frozen at every temperature. Anharmonicity, the long free paths of sound waves, any electrons' heat and a film's interfaces are left out.", "known_error": "It failed its check, and can read far too low. For 17 films of silicon nitride, silicon and carbon at room temperature, it gave a median 0.7 of the measured value, and 0.4 to 1.0 for eight in ten. It told them apart no better than one constant does. Hydrogenated silicon came out at a third of the measured value, and a bulk diamond-like carbon at under a tenth. Three carbon films read 0.8 to 1.5 at room temperature, and 0.4 to 0.9 at 100 K.", "at_300_k_w_per_m_k": 0.914, "along_x_y_and_z_at_300_k_w_per_m_k": [0.867, 0.978, 0.896], "by_temperature_w_per_m_k": {"100 K": 0.347, "150 K": 0.536, "200 K": 0.69, "250 K": 0.814, "300 K": 0.914, "400 K": 1.06, "500 K": 1.16, "600 K": 1.22}}, "notes_on_the_results": {"remarks": ["1 of the 6 melts ended with crystallites or stacked layers, and is left out.", "The cells together hold free molecules, which a real film might lose: 2 CH4."]}, "run_times": ["r²SCAN+rVV10 relaxation, perturbation theory and Allen–Feldman sums in our DFT code (140 atoms): 647 s on 16 vCPUs (AMD EPYC)."]}